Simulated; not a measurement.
{"formula": "Ag5Al", "space_group": "P2/m", "property": "electric field gradients and quadrupole couplings", "method": {"name": "r²SCAN", "program": "dft", "known_error": "In our tests on 74 crystals, 83 quadrupole couplings of various elements lay typically 10% from the measured ones, and within 25% four times in five, though small ones can be far off."}, "notes": ["The gradients are for atoms at rest. Vzz is the tensor's principal value of largest size. A coupling is the size of eQVzz/h, for the isotope's tabulated quadrupole moment Q (Stone, IAEA, INDC(NDS)-0833, 2021). A site's number counts its element's sites in the structure's order."], "caution": "Some of these results are doubtful; see the notes after them.", "values": {"sites": {"Ag1": {"Vzz_1e21_V_per_m2": 1.63, "asymmetry": 0.98}, "Ag2": {"Vzz_1e21_V_per_m2": 0.93, "asymmetry": 0.34}, "Ag3": {"Vzz_1e21_V_per_m2": -0.67, "asymmetry": 0.21}, "Al": {"Vzz_1e21_V_per_m2": -0.51, "asymmetry": 0.65, "Vzz_axis": "at 34° to its shortest bond (to Ag)", "isotope": "27Al", "quadrupole_coupling_size_MHz": 1.8, "highest_NQR_line_MHz": 0.506}}}, "structure": {"cell": {"a": 4.93, "b": 2.924, "c": 7.048, "beta": 92.72}, "sites": [["Ag", "1a", 0, 0, 0], ["Ag", "2m", 0.339, 0, 0.6796], ["Ag", "2n", 0.1692, 0.5, 0.3392], ["Al", "1e", 0.5, 0.5, 0]], "relaxed_in": "r²SCAN", "starting_structure": "a calculated one from the Alexandria database"}, "ground_state": {"method": "r²SCAN", "program": "dft", "energy_above_hull_meV_per_atom": 34, "magnetic_order": "none"}, "notes_on_the_results": {"notes": ["At Al, a coarser mesh of k-points changes the gradient by 23%.", "By Löwdin's projections, Al's p orbital along the axis of Vzz holds 0.97 electrons, and the two across it 0.87 each on average. These counts move charge from anions to cations, so they compare only between sites with like neighbours, and to about 0.03 electron. In our tests an imbalance of under 0.2 electron followed the gradient poorly.", "At Ag1, Ag2 and Ag3, a coarser mesh of k-points may change the gradient by up to a quarter, or by 0.04 × 10²¹ V/m² where it is small.", "Where the asymmetry is near 1, Vzz's sign and axis say little."]}, "run_times": {"this_property": ["r²SCAN single point with electric field gradients, 2 runs (6 atoms): 21 s (1,820 k-points) and 30 s (3,808 k-points) on 16 vCPUs (Intel Xeon).", "r²SCAN single point (6 atoms, 840 k-points): 53 s on 4 vCPUs (Intel Xeon).", "Together these used 17 vCPU-minutes."]}}